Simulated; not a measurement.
{"formula": "Y2WO6", "space_group": "P2_12_12_1", "property": "Seebeck coefficient against doping and temperature", "of": {"carriers": "electrons"}, "method": {"name": "Boltzmann equation at a constant relaxation time, on HSE06's bands without spin–orbit coupling, as our own script fitted them to its levels and r²SCAN's", "program": "The DFT code and BoltzTraP2 26.3.1", "known_error": "In our only tests with gaps over 1 eV in r²SCAN, on three oxides and TiCoSb, whose gaps reach 2.2 eV, it fell short of all 14 measured coefficients, typically by a third. Those tests were with spin–orbit coupling. Our checks add no k-points between the lines that a note describes, so a value can occasionally be off by several times what they show, above all where many bands cross near an edge, as in a supercell."}, "notes": ["Each mass is that of one parabolic band with as many electrons and the same conductivity or Seebeck coefficient.", "The values without an axis are for grains of all orientations side by side.", "While one sign of carrier conducts, the coefficient depends on how the relaxation time changes with energy, and not on its length. The second set of values has scattering in proportion to the density of states, which in doped crystals missed measurements by more, nearly always falling short, and sometimes had the wrong sign.", "The highest power factor is sought among the dopings of 10¹⁷ to 10²¹ per cm³ that give the coefficient the carriers' own sign, and leave the Fermi level within 0.5 eV of the gap.", "Doping only moves the Fermi level in the static crystal's bands, which is crude at 10²¹ per cm³. Phonon drag and polarons are left out, and whether the crystal can be so doped or so heated isn't calculated.", "The remaining notes are on the crystal's structure and ground state.", "A real form can lie above another if it is made at high pressure or temperature. DFT can also misrank two forms, as r²SCAN puts rutile above anatase, and hcp Co above bcc.", "In a wide-gap oxide of Ti, V, Nb, Ta, Mo or W, the gap in r²SCAN is typically 0 to 15% below the measured edge of absorption, by our tests."], "caution": "Some of these results are doubtful; see the notes after them.", "structure": {"cell": {"a": 5.231, "b": 8.58, "c": 20.807}, "sites": [["Y", "4a", 0.0083, 0.2478, 0.3006], ["Y", "4a", 0.0397, 0.7447, 0.932], ["Y", "4a", 0.0426, 0.0859, 0.0652], ["Y", "4a", 0.0886, 0.1041, 0.8347], ["W", "4a", 0.0142, 0.4773, 0.811], ["W", "4a", 0.0674, 0.4812, 0.0569], ["O", "4a", 0.1228, 0.8266, 0.6331], ["O", "4a", 0.1025, 0.8171, 0.4014], ["O", "4a", 0.179, 0.6218, 0.753], ["O", "4a", 0.1786, 0.1092, 0.3804], ["O", "4a", 0.1851, 0.0456, 0.502], ["O", "4a", 0.2074, 0.4517, 0.6212], ["O", "4a", 0.2139, 0.3793, 0.5025], ["O", "4a", 0.2081, 0.1263, 0.6407], ["O", "4a", 0.2262, 0.3181, 0.7784], ["O", "4a", 0.2407, 0.3249, 0.016], ["O", "4a", 0.2279, 0.4455, 0.3711], ["O", "4a", 0.2456, 0.0283, 0.2503]], "relaxed_in": "r²SCAN", "starting_structure": "a measured one from the Crystallography Open Database"}, "values": {"net_doping_per_cm3": [1e+18, 1e+19, 1e+20, 1e+21], "seebeck_coefficient_microvolt_per_K": {"300 K": [-635, -437, -238, -52], "600 K": [-708, -509, -312, -123], "900 K": [-761, -563, -365, -173]}, "seebeck_coefficient_with_scattering_by_density_of_states_microvolt_per_K": {"300 K": [-616, -418, -218, -2], "600 K": [-673, -474, -275, -74], "900 K": [-720, -522, -323, -125]}, "seebeck_coefficient_by_axis_microvolt_per_K": {"a": {"300 K": [-648, -450, -251, -68], "600 K": [-722, -524, -326, -138], "900 K": [-775, -576, -379, -187]}, "b": {"300 K": [-624, -425, -225, -17], "600 K": [-682, -483, -284, -86], "900 K": [-728, -529, -331, -134]}, "c": {"300 K": [null, null, null, null], "600 K": [null, null, null, null], "900 K": [null, null, null, null]}}, "conductivity_over_relaxation_time_1e18_per_ohm_m_s": {"300 K": [0.0071, 0.071, 0.69, 4.4], "600 K": [0.0039, 0.039, 0.37, 2.7], "900 K": [0.0023, 0.023, 0.22, 1.8]}, "conductivity_over_relaxation_time_by_axis_1e18_per_ohm_m_s": {"a": {"300 K": [0.011, 0.11, 1.0, 7.6], "600 K": [0.0064, 0.064, 0.62, 4.8], "900 K": [0.0041, 0.041, 0.4, 3.4]}, "b": {"300 K": [0.0097, 0.097, 0.93, 4.8], "600 K": [0.0045, 0.045, 0.43, 2.7], "900 K": [0.0023, 0.023, 0.22, 1.7]}, "c": {"300 K": [null, null, null, null], "600 K": [null, null, null, null], "900 K": [null, null, null, null]}}, "fermi_level_above_the_conduction_band_bottom_eV": {"300 K": [-0.14, -0.08, -0.02, 0.08], "600 K": [-0.34, -0.22, -0.1, 0.04], "900 K": [-0.57, -0.39, -0.21, -0.02]}, "conductivity_mass_in_electron_masses": {"300 K": [4.0, 4.0, 4.1, 6.4], "600 K": [7.3, 7.3, 7.6, 10], "900 K": [12, 12, 13, 15]}, "seebeck_mass_in_electron_masses": {"300 K": [3.0, 3.0, 2.9, 1.8], "600 K": [2.6, 2.6, 2.6, 2.3], "900 K": [2.6, 2.6, 2.6, 2.5]}, "highest_power_factor_over_relaxation_time_1e10_W_per_m_K2_s": {"300 K": 4.2, "600 K": 5.1, "900 K": 5.6}, "doping_at_that_power_factor_per_cm3": {"300 K": 2e+20, "600 K": 4e+20, "900 K": 8e+20}, "seebeck_coefficient_at_that_power_factor_microvolt_per_K": {"300 K": -185, "600 K": -192, "900 K": -195}, "gap_of_these_bands_eV": 4.82}, "ground_state": {"method": "r²SCAN", "program": "dft", "energy_above_hull_meV_per_atom": 25, "magnetic_order": "none"}, "notes_on_the_results": {"notes": ["The bands are r²SCAN's, corrected by a fit to HSE06's own levels at 29 k-points. Near the edges the fit misses a point that is left out of it by about 3 meV, on average.", "The bands have a gap of 4.82 eV, against a gap of 3.74 eV in r²SCAN.", "These bands leave out spin–orbit coupling, which in so large a cell could need more than the 108 GiB of memory that we gave a run. It would change the coefficient wherever it splits or moves a band's edge. In the DFT code's r²SCAN, the bands have a gap of 3.68 eV with it, and a gap of 3.74 eV without.", "The sums count the calculated bands' states within 1.2 eV of the band edges, with BoltzTraP2's limit on the Fermi function's argument (fd._FD_XMAX) set to 60. For the second set, our script finds the mean squared velocity at each energy in bins of 0.005 meV, on up to eight randomly shifted k-meshes.", "BoltzTraP2 interpolated the bands from 243 k-points that symmetry leaves distinct, and misses further points near the edges by about 1 meV. The crystal's lattice planes lie up to 20.8 Å apart, so each k-point near a band edge was put on a line of 16 across the zone, at right angles to those planes. As a check, the sums were repeated with lines of half as many, and with a Fourier series that is smoother from one line to the next, each time with other random shifts. That changes the given tables of Seebeck coefficients and conductivities by 3% or less, with a coefficient's size taken as at least 86 μV/K and at most 500. Any that it changes by over 5%, or doesn't give, is null, as is an axis's coefficient wherever its conductivity is. So is any mass or power factor that rests on one, or itself changes by over 10%, or whose best doping isn't settled.", "The remaining notes are on the crystal's structure and ground state.", "The crystal lies 25 meV per atom above another structure of this formula, one from the Materials Project in space group P2/c."]}, "run_times": {"this_property": ["r²SCAN single point with band energies, 3 runs (72 atoms, 12 k-points): from 32 s (bands at 4 k-points) to 91 s (bands at 39 k-points) on 16 vCPUs (Intel Xeon), summing to 3.1 min.", "Gaussian-process model of a hybrid's correction to the bands, 3 runs: 1 to 2 s each on 4 vCPUs (AMD EPYC), summing to 5 s.", "HSE06 single point with band energies, 5 runs (72 atoms, 6 k-points, light settings): from 96 s to 2.2 min (both of those: bands at 6 k-points) on 32 vCPUs (Intel Xeon), summing to 8.7 min.", "r²SCAN single point with band energies, 5 runs (72 atoms, 12 k-points, bands at 44 k-points): 93 s to 2.6 min each on 16 vCPUs (Intel Xeon), summing to 10 min.", "BoltzTraP2, band interpolation and Boltzmann transport, 3 runs (72 atoms, 74 bands): from 71 s (135 irreducible k-points) to 2.7 min (243 irreducible k-points) on 4 vCPUs (AMD EPYC), summing to 6.1 min.", "Together these used 8.5 vCPU-hours."]}}